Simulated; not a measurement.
{"formula": "Sr2SiTe2S2", "space_group": "P2_1/m", "property": "surface energy and band edges", "of": {"face": "(0 0 1)", "termination": "Sr, with Te at 0.37 Å and 2 S at 1.68 Å beneath it as cut"}, "method": {"name": "r²SCAN+rVV10 on a slab, with HSE06 for the band edges that are marked so", "program": "dft", "known_error": "In our tests on ten faces, ionisation energies were on average 0.4 eV off in HSE06 and 0.8 in r²SCAN, and up to 1.1 and 1.7 too low (MgO), and seven faces' affinities 0.3 and 0.4 eV off on average, and up to 0.9 and 1.2; the surface energy is untested."}, "notes": ["The cut breaks 8.3 Sr–S (3.11 Å) and 4.1 Sr–Te (3.44 Å) bonds per nm², for the two new faces together.", "The slab is bare and stoichiometric. A learned potential (PET-OMat) chose its cut and starting positions, from which r²SCAN+rVV10 relaxed it, with its middle held. A reconstruction may have been missed.", "The values leave out spin–orbit coupling.", "The remaining notes are on the crystal's structure and ground state.", "The gap in r²SCAN+rVV10 is typically 20 to 30% too narrow, by our tests."], "structure": {"cell": {"a": 7.127, "b": 6.79, "c": 8.57, "beta": 107.42}, "sites": [["Sr", "2e", 0.2045, 0.25, 0.05], ["Sr", "2e", 0.217, 0.25, 0.5551], ["Si", "2e", 0.7834, 0.25, 0.6945], ["Te", "2e", 0.6057, 0.25, 0.9052], ["Te", "2e", 0.6044, 0.25, 0.3969], ["S", "4f", 0.0197, 0.5058, 0.2555]], "relaxed_in": "r²SCAN+rVV10", "starting_structure": "a guess, made by putting other elements into another crystal's structure, and relaxing or resizing it with learned potentials", "slab": {"atoms": 42, "thickness_A": 24.5, "surface_cell": {"a": 6.79, "b": 7.13, "gamma": 90.0}}}, "values": {"surface_energy_J_per_m2": 0.49, "ionisation_energy_eV": 3.59, "electron_affinity_eV": 2.27, "ionisation_energy_hse06_eV": 3.8, "electron_affinity_hse06_eV": 2.08, "gap_at_face_eV": 1.32, "tensile_surface_stress_averaged_over_directions_N_per_m": 0.2, "outer_atoms_move_out_from_slab_middle_A": {"Sr": -0.39}}, "ground_state": {"method": "r²SCAN+rVV10", "program": "dft", "energy_above_hull_meV_per_atom": 0, "magnetic_order": "none"}, "run_times": {"this_property": ["The learned potential PET-OMat, first guess at the structure, which DFT may not use (14 atoms): 11 s on 4 vCPUs (AMD EPYC).", "The learned potential PET-OMat, screening and relaxations of candidate slabs, 3 runs (at most 128 atoms): from 49 s (1 face) to 5.4 min (14 faces) on 16 vCPUs (AMD EPYC), summing to 7.7 min.", "r²SCAN+rVV10 relaxation in a fixed cell, 6 runs (cell with vacuum): from 25 s (28 atoms, 6 k-points, 4 steps) to 1.9 min (112 atoms, 3 k-points, 5 steps) on 16 vCPUs (AMD EPYC), summing to 5.0 min.", "r²SCAN+rVV10 single point, 7 runs (cell with vacuum): from 11 s (28 atoms, 9 k-points) to 57 s (112 atoms, 3 k-points) on 16 vCPUs (AMD EPYC), summing to 3.1 min.", "r²SCAN+rVV10 single point, 5 runs: from 12 s (14 atoms, 3×3×3 k-mesh) to 27 s (28 atoms, 4 k-points, cell with vacuum) on 4 vCPUs (AMD EPYC), summing to 94 s.", "r²SCAN+rVV10 single point with band energies, 3 runs (cell with vacuum): from 37 s (42 atoms, 9 k-points, bands at 14 k-points) to 3.6 min (112 atoms, 3 k-points, bands at 10 k-points) on 16 vCPUs (AMD EPYC), summing to 4.9 min.", "r²SCAN+rVV10 single point with band energies, 2 runs (14 atoms, bands at 1 k-point): 16 s (3×3×3 k-mesh) and 19 s (40 k-points) on 4 vCPUs (AMD EPYC).", "HSE06 single point with band energies (14 atoms, 40 k-points, bands at 2 k-points): 26 s on 32 vCPUs (AMD EPYC).", "HSE06 single point, 3 runs (cell with vacuum): from 32 s (28 atoms, 4 k-points) to 2.5 min (70 atoms, 2 k-points) on 16 vCPUs (AMD EPYC), summing to 3.8 min.", "Together these used 7.0 vCPU-hours.", "These runs were for 3 cuts of its faces together."]}}